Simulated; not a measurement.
{"property": "core-level binding energies and their shifts (XPS)", "surface": "bare RuAl(110)", "species": "TiF4 (titanium tetrafluoride), adsorbed whole. Its Ti is bonded to 1 Ru of the surface; 2 of its F are each bonded to 1 Al of the surface; 1 of its F is bonded to 1 Ru of the surface.", "structure_from": "r²SCAN+rVV10 in our DFT code relaxed it, after a search with a learned potential. It's the lowest structure found in which the adsorbate stays whole, and its reactions, which may lead lower, weren't searched for. In that functional it lies at -1.65 eV from the clean slab and the free adsorbate.", "series": ["Core levels after adsorption of compounds of Ti on bare RuAl(110), changing the ligands", "Core levels after adsorption of the compounds MF4 on bare RuAl(110), changing the central atom M", "Core levels after adsorption of TiF4 on bare silicides and aluminides, changing the compound"], "slab": "The slab was cut from the bulk crystal, with 4 atomic layers. The lowest 2 are held at the bulk's places. Here its cell has 32 Ru, 32 Al, Ti and 4 F in all, on 1.00 nm², which makes 1.00 of the added species per nm².", "definition": "A binding energy is the energy that takes one electron out of that atom's core shell, with the other electrons relaxed and the nuclei held, as in the main line of an X-ray photoelectron spectrum (XPS). It counts from the Fermi level. For a shift from a gas, the clean face's work function is added. A shift is this line less the other, so that a positive one is a higher binding energy. Its initial-state part is the change in the depth of the shell's Kohn–Sham level without a hole, and its final-state part is the rest, which is negative where the hole is better screened. Satellites, multiplets and vibrations are left out.", "method": "Plane-wave PAW DFT in VASP 6.6.1, in r²SCAN, RPBE and PBEsol, all on that one structure, with a cutoff of 450 eV, real-space projectors, Gaussian smearing of 0.15 eV, a Γ-centred 3×3 mesh, and the Coulomb kernel cut off across the vacuum. The PAW files are Ru, Al_GW, Ti_sv and F. Each energy is the difference of two self-consistent total energies, with and without the hole (ΔSCF). The hole is spherical and has no spin, and the rest of the core is frozen. The runs have no spin. The electron goes to the Fermi level. Our own classical correction, for a charge and its mirror image with the calculated dipole, takes out the repulsion of the hole's periodic images. Charges are Bader's, from critic2, and count the hole's own. They're only a rough guide to a shift, since a hole makes its atom's basin swell, and the border between two atoms of one element moves easily. So a species' gain of Bader electrons overstates what the hole draws from the slab, most of all where its atom is bonded to the surface. A bond here is a distance within about 0.4 Å of the sum of two covalent radii.", "scale": "The calculation gives only differences, so each functional is made to match one measured line of each element, which no shift depends on: Ti 2p3/2 at 453.8 eV from the Fermi level in titanium (as given by the X-Ray Data Booklet); F 1s at 694.31 eV in HF gas (as given by Beach, 1985); Ru 3d5/2 at 280 eV from the Fermi level in ruthenium (as given by the X-Ray Data Booklet); Al 2p3/2 at 72.7 eV from the Fermi level in aluminium (as given by Preobrajenski et al., 2021).", "known_errors": "Our lab check was on faces of metals, clean and with atoms or small molecules. r²SCAN missed 19 measured shifts of the substrate's own top atoms by 0.07 eV on average, or 20% of their mean size (RPBE by 0.06 eV and PBEsol by 0.06 eV), and by 0.1 at most, and had the right sign in 15 of the 15 of 0.2 eV or more. It missed 34 binding energies by 0.20 eV on average, or 0.05% (RPBE by 0.26 eV and PBEsol by 0.27 eV), and by 0.7 at most. In a change of those from one species or surface to another it missed by 0.29 eV, or 23% of the changes' mean size. That met our own marks. It had no case like this one, with such a species on this sort of substrate, so these values' errors may be larger. A transition metal's own line in a compound is less sure: r²SCAN missed 6 measured shifts of Ti, Cr, Fe and Co between gases by 0.45 eV on average, or 18% (HSE06 by 0.30 eV). The scale of Ti, Ru and Al is set in a metallic crystal, and carries over to other materials less well. On such scales r²SCAN's binding energies of gases were off from measurements by -0.1 to +0.1 eV for Sn, -1.2 to -0.3 eV for Ti, -1.1 to -0.3 eV for Cr, +0.3 to +0.4 eV for Fe and +0.2 to +0.9 eV for Co (at most 0.3%), and no other element was tested. A distance between such a line and another element's has that error too, and shifts between like compounds should be surer. On the molecules by which we chose the PAW files, r²SCAN's shifts differed on average from those of all-electron PySCF, whose whole core relaxes, by 0.09 eV for Ti (3%; 3 molecules; 0.10 eV in the final-state part alone), 0.03 eV for F (3%; 8 molecules; 0.01 eV in the final-state part alone), 0.34 eV for Ru (5%; 3 molecules; 0.07 eV in the final-state part alone) and 0.15 eV for Al (6%; 6 molecules; 0.09 eV in the final-state part alone). In tests on Al, Cu or Ru, a line moved by 0.02 eV on average and 0.07 at most with the holes twice as far apart, at the same coverage (6 holes, in PBEsol); by 0.01 eV on average and 0.02 at most with a finer k-mesh (6 holes, in PBEsol); by 0.04 eV on average and 0.14 at most with a cutoff of 600 eV and exact projectors (6 holes, in r²SCAN). At the top of a tall species the holes' distance moved one by 0.11 eV. No thicker slab of a metal was tested. No shift of a surface species from a free molecule was checked against measurements, and such a one also has the error of the face's vacuum level. The lines are for this coverage, and include the field of the species in the other cells. In three PBEsol tests outside metals, a quarter of the coverage moved a line by 0.14 to 0.37 eV, or 14 to 27% of the species' change to the vacuum level. A line also depends on its structure: bonds 0.02 Å shorter moved one molecule's Hf 4f by 0.22 eV.", "substrate": {"about": "Its own lines are of a hole in a supercell of 128 atoms of the bulk crystal, at the slab's calculated lattice. The scales' crystals have lattices of their own, so even a pure metal's line can differ a little from the one that sets its scale.", "binding_energy_eV": {"Ru 3d5/2": {"r²SCAN": 278.67, "RPBE": 278.71, "PBEsol": 278.68}, "Al 2p3/2": {"r²SCAN": 71.62, "RPBE": 71.71, "PBEsol": 71.67}}, "clean_face's_work_function_eV": {"r²SCAN": 4.75, "RPBE": 4.58, "PBEsol": 4.8}, "work_function_with_the_species_in_r²SCAN_eV": 5.36}, "lines": [{"line": "Ti 2p3/2", "atom": "Ti1", "which_is": "Ti in TiF4, bonded to 4 F, and to Ru of the surface", "atoms_like_it_with_itself": 1, "bond_lengths_ang": {"F": [1.77, 1.9, 2.02, 2.02], "surface Ru": [2.36]}, "height_over_the_clean_face's_outermost_heavy_atom_ang": 2.1, "doubt": "So cases with and without spin compare poorly.", "binding_energy_eV": {"RPBE": 455.53, "PBEsol": 455.5}, "shifts": [{"from": "free TiF4's Ti bonded to 4 F", "eV": {"RPBE": -6.8, "PBEsol": -6.64}, "initial-state_part_in_r²SCAN_eV": -1.97, "final-state_part_in_r²SCAN_eV": -5.04}], "in_r²SCAN": {"bader_charge_without_and_with_the_hole_e": [2.0, 1.66], "species'_gain_of_bader_electrons_with_the_hole": 1.2, "correction_for_the_hole's_images_already_included_eV": 0.0}}, {"line": "F 1s", "atom": "F2", "which_is": "F in TiF4, bonded to Ti, and to Al of the surface", "atoms_like_it_with_itself": 2, "bond_lengths_ang": {"Ti": [2.02], "surface Al": [1.85]}, "height_over_the_clean_face's_outermost_heavy_atom_ang": 2.0, "binding_energy_eV": {"r²SCAN": 684.62, "RPBE": 684.53, "PBEsol": 684.63}, "shifts": [{"from": "free TiF4's F bonded to Ti", "eV": {"r²SCAN": -3.46, "RPBE": -3.51, "PBEsol": -3.39}, "initial-state_part_in_r²SCAN_eV": -0.85, "final-state_part_in_r²SCAN_eV": -2.61}], "in_r²SCAN": {"bader_charge_without_and_with_the_hole_e": [-0.84, -0.1], "species'_gain_of_bader_electrons_with_the_hole": 0.42, "correction_for_the_hole's_images_already_included_eV": -0.01}}, {"line": "F 1s", "atom": "F3", "which_is": "F in TiF4, bonded to Ti, and to Ru of the surface", "atoms_like_it_with_itself": 1, "bond_lengths_ang": {"Ti": [1.9], "surface Ru": [2.18]}, "height_over_the_clean_face's_outermost_heavy_atom_ang": 2.2, "binding_energy_eV": {"r²SCAN": 683.96, "RPBE": 683.93, "PBEsol": 684.06}, "shifts": [{"from": "free TiF4's F bonded to Ti", "eV": {"r²SCAN": -4.12, "RPBE": -4.11, "PBEsol": -3.96}, "initial-state_part_in_r²SCAN_eV": -1.12, "final-state_part_in_r²SCAN_eV": -3.0}], "in_r²SCAN": {"bader_charge_without_and_with_the_hole_e": [-0.67, -0.02], "species'_gain_of_bader_electrons_with_the_hole": 0.54, "correction_for_the_hole's_images_already_included_eV": -0.02}}, {"line": "F 1s", "atom": "F4", "which_is": "F in TiF4, bonded to Ti", "atoms_like_it_with_itself": 1, "bond_lengths_ang": {"Ti": [1.77]}, "height_over_the_clean_face's_outermost_heavy_atom_ang": 3.3, "binding_energy_eV": {"r²SCAN": 683.94, "RPBE": 683.94, "PBEsol": 683.99}, "shifts": [{"from": "free TiF4's F bonded to Ti", "eV": {"r²SCAN": -4.14, "RPBE": -4.1, "PBEsol": -4.03}, "initial-state_part_in_r²SCAN_eV": -1.55, "final-state_part_in_r²SCAN_eV": -2.59}], "in_r²SCAN": {"bader_charge_without_and_with_the_hole_e": [-0.64, 0.02], "species'_gain_of_bader_electrons_with_the_hole": 0.62, "correction_for_the_hole's_images_already_included_eV": -0.1}}, {"line": "Ru 3d5/2", "atom": "Ru5", "which_is": "surface Ru bonded to 6 Al and 4 Ru, and to F of the species", "atoms_like_it_with_itself": 1, "bond_lengths_ang": {"Al": [2.55, 2.55, 2.58, 2.59, 2.65, 2.65], "Ru": [2.95, 2.96, 2.98, 3.06], "species F": [2.18]}, "height_over_the_clean_face's_outermost_heavy_atom_ang": 0.0, "binding_energy_eV": {"r²SCAN": 278.7, "RPBE": 278.73, "PBEsol": 278.72}, "shifts": [{"from": "the substrate's own line", "eV": {"r²SCAN": 0.03, "RPBE": 0.02, "PBEsol": 0.04}, "initial-state_part_in_r²SCAN_eV": 0.16, "final-state_part_in_r²SCAN_eV": -0.13}], "in_r²SCAN": {"bader_charge_without_and_with_the_hole_e": [-1.54, -1.41], "correction_for_the_hole's_images_already_included_eV": 0.0}}, {"line": "Al 2p3/2", "atom": "Al6", "which_is": "surface Al bonded to 6 Ru and 2 Al, and to F of the species", "atoms_like_it_with_itself": 2, "bond_lengths_ang": {"Ru": [2.56, 2.59, 2.63, 2.65, 2.66, 2.69], "Al": [2.98, 3.02], "species F": [1.85]}, "height_over_the_clean_face's_outermost_heavy_atom_ang": 0.2, "binding_energy_eV": {"r²SCAN": 72.36, "RPBE": 72.42, "PBEsol": 72.38}, "shifts": [{"from": "the substrate's own line", "eV": {"r²SCAN": 0.74, "RPBE": 0.72, "PBEsol": 0.71}, "initial-state_part_in_r²SCAN_eV": 0.77, "final-state_part_in_r²SCAN_eV": -0.03}], "in_r²SCAN": {"bader_charge_without_and_with_the_hole_e": [1.97, 0.74], "correction_for_the_hole's_images_already_included_eV": 0.0}}, {"line": "Ru 3d5/2", "atom": "Ru7", "which_is": "surface Ru bonded to 6 Al and 4 Ru, and to Ti of the species", "atoms_like_it_with_itself": 1, "bond_lengths_ang": {"Al": [2.56, 2.56, 2.6, 2.6, 2.65, 2.66], "Ru": [2.84, 2.87, 2.87, 3.06], "species Ti": [2.36]}, "height_over_the_clean_face's_outermost_heavy_atom_ang": -0.1, "binding_energy_eV": {"r²SCAN": 278.83, "RPBE": 278.87, "PBEsol": 278.84}, "shifts": [{"from": "the substrate's own line", "eV": {"r²SCAN": 0.17, "RPBE": 0.16, "PBEsol": 0.16}, "initial-state_part_in_r²SCAN_eV": 0.07, "final-state_part_in_r²SCAN_eV": 0.1}], "in_r²SCAN": {"bader_charge_without_and_with_the_hole_e": [-1.89, -1.79], "correction_for_the_hole's_images_already_included_eV": 0.0}}], "agreement_of_the_functionals": {"shifts_whose_sign_they_agree_on": 6, "shifts_whose_sign_they_disagree_on": 0, "other_shifts_within_0.1_eV_of_zero_in_one_or_more": 1, "their_mean_span": "0.12 eV, or 4% of the shifts' mean size"}, "clean_face's_top_atoms'_binding_energies_in_r²SCAN_eV": ["Ru bonded to 6 Al and 4 Ru, 0.0 Å deep: 278.53", "Al bonded to 6 Ru and 4 Al, 0.0 Å deep: 71.71", "Al bonded to 8 Ru and 6 Al, 2.1 Å deep: 71.68", "Ru bonded to 8 Al and 6 Ru, 2.1 Å deep: 278.81"], "structure": {"about": "In Å, with z along the outward normal. The atoms with lines are numbered, and the rest of the species and the slab's nearest atoms follow.", "cell_ang": [[11.907, 0.0, 0.0], [-5.954, 8.42, 0.0], [0.0, 0.0, 20.0]], "atoms": ["Ti1 0.00 0.00 0.00", "F2 -0.32 -1.99 -0.06", "F3 -1.89 0.00 0.13", "F4 1.25 0.00 1.26", "Ru5 -2.08 0.00 -2.04", "Al6 -0.54 -2.16 -1.89", "Ru7 0.98 0.00 -2.15", "F -0.33 1.99 -0.06", "Al -0.55 2.15 -1.89", "Al -3.55 -2.08 -2.06", "Al -3.54 2.09 -2.06", "Al -0.60 0.00 -4.16", "Al 2.46 0.00 -4.23", "Ru -2.06 -4.21 -2.08", "Al -3.56 0.00 -4.15", "Ru 0.92 -4.28 -2.08", "Al 2.43 -2.15 -2.05", "Al 2.42 2.16 -2.04", "Ru 0.90 -2.11 -4.09", "Ru -2.04 -2.09 -4.12", "Ru 3.82 0.01 -2.05", "Ru 0.90 2.11 -4.09", "Ru -2.04 2.10 -4.12", "Ru -5.06 0.01 -2.06", "Al -0.58 -4.21 -4.16", "Ru -5.04 -4.13 -2.08", "Ru 3.90 -4.20 -2.07"]}, "run_times": ["the ground state of a slab in VASP, in PBEsol and then RPBE and then r²SCAN (69 atoms): 2,014 s on 16 vCPUs (Intel Xeon).", "a core hole of a slab in VASP, in PBEsol and then RPBE and then r²SCAN, 7 runs (69 atoms): 658 to 1,757 s each on 16 vCPUs (AMD EPYC, Intel Xeon)."]}